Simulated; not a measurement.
{"formula": "AgHg2AlS4", "space_group": "I-42m", "property": "Seebeck coefficient against doping and temperature", "of": {"carriers": "electrons"}, "method": {"name": "Boltzmann equation at a constant relaxation time, on r²SCAN's bands with spin–orbit coupling", "program": "The DFT code and BoltzTraP2 26.3.1", "known_error": "In our tests on 18 doped crystals with gaps under 1 eV in r²SCAN, it missed 76 measured coefficients by 24 μV/K in the median, and nine in ten by under 100."}, "notes": ["BoltzTraP2 interpolated the bands from 277 k-points that symmetry leaves distinct, and misses further points near the edges by about 1 meV.", "Each mass is that of one parabolic band with as many electrons and the same conductivity or Seebeck coefficient. Those are of the electrons alone, and count the undoped crystal's own among them.", "The values without an axis are for grains of all orientations side by side.", "While one sign of carrier conducts, the coefficient depends on how the relaxation time changes with energy, and not on its length. The second set of values has scattering in proportion to the density of states, which in doped crystals missed measurements by more, nearly always falling short, and sometimes had the wrong sign.", "The highest power factor is sought among the dopings of 10¹⁷ to 10²¹ per cm³ that give the coefficient the carriers' own sign, and leave the Fermi level within 0.5 eV of the gap.", "Doping only moves the Fermi level in the static crystal's bands, which is crude at 10²¹ per cm³. Phonon drag and polarons are left out, and whether the crystal can be so doped or so heated isn't calculated.", "The remaining notes are on the crystal's structure and ground state.", "r²SCAN puts Cu's and Ag's filled d levels too high, so such a compound's gap is typically 0.6 to 1.1 eV too narrow, and can close."], "caution": "Some of these results are doubtful; see the notes after them.", "structure": {"cell": {"a": 5.837, "c": 11.056}, "sites": [["Ag", "2a", 0, 0, 0], ["Hg", "4d", 0, 0.5, 0.25], ["Al", "2b", 0, 0, 0.5], ["S", "8i", 0.2283, 0.2283, 0.3865]], "relaxed_in": "r²SCAN", "starting_structure": "a calculated one, made by putting other elements into a structure from the Materials Project or the Crystallography Open Database and relaxing it with the learned potential PET-OMat"}, "values": {"net_doping_per_cm3": [1e+18, 1e+19, 1e+20, 1e+21], "seebeck_coefficient_microvolt_per_K": {"300 K": [-248, -92, -27, null], "600 K": [-341, -161, -53, null], "900 K": [-366, -212, -79, null]}, "seebeck_coefficient_with_scattering_by_density_of_states_microvolt_per_K": {"300 K": [-195, -53, -6, null], "600 K": [-281, -106, -14, null], "900 K": [-318, -149, -26, null]}, "seebeck_coefficient_by_axis_microvolt_per_K": {"a": {"300 K": [-248, -92, -26, null], "600 K": [-341, -161, -53, null], "900 K": [-363, -212, -79, null]}, "c": {"300 K": [-248, -92, -27, null], "600 K": [-341, -161, -53, null], "900 K": [-373, -212, -79, null]}}, "conductivity_over_relaxation_time_1e18_per_ohm_m_s": {"300 K": [0.18, 1.6, 11, null], "600 K": [0.16, 1.5, 11, null], "900 K": [0.18, 1.4, 11, null]}, "conductivity_over_relaxation_time_by_axis_1e18_per_ohm_m_s": {"a": {"300 K": [0.18, 1.6, 11, null], "600 K": [0.16, 1.5, 11, null], "900 K": [0.18, 1.4, 11, null]}, "c": {"300 K": [0.18, 1.6, 11, null], "600 K": [0.16, 1.5, 11, null], "900 K": [0.18, 1.4, 10, null]}}, "undoped_seebeck_coefficient_microvolt_per_K": {"600 K": -548, "900 K": -359}, "undoped_seebeck_coefficient_with_scattering_by_density_of_states_microvolt_per_K": {"600 K": -626, "900 K": -392}, "undoped_seebeck_coefficient_by_axis_microvolt_per_K": {"a": {"600 K": -525, "900 K": -342}, "c": {"600 K": -597, "900 K": -394}}, "undoped_conductivity_over_relaxation_time_1e18_per_ohm_m_s": {"600 K": 0.0031, "900 K": 0.08}, "undoped_conductivity_over_relaxation_time_by_axis_1e18_per_ohm_m_s": {"a": {"600 K": 0.0031, "900 K": 0.081}, "c": {"600 K": 0.0029, "900 K": 0.076}}, "undoped_carriers_of_each_sign_per_cm3": {"600 K": 1.7e+16, "900 K": 5e+17}, "fermi_level_above_the_conduction_band_bottom_eV": {"300 K": [0.0, 0.1, 0.4, null], "600 K": [-0.07, 0.08, 0.39, null], "900 K": [-0.15, 0.04, 0.38, null]}, "conductivity_mass_in_electron_masses": {"300 K": [0.16, 0.17, 0.25, null], "600 K": [0.17, 0.18, 0.26, null], "900 K": [0.19, 0.2, 0.27, null]}, "seebeck_mass_in_electron_masses": {"300 K": [0.14, 0.15, 0.19, null], "600 K": [0.15, 0.16, 0.19, null], "900 K": [0.16, 0.17, 0.2, null]}, "highest_power_factor_over_relaxation_time_1e10_W_per_m_K2_s": {"300 K": 1.5, "600 K": 4.0, "900 K": 7.3}, "doping_at_that_power_factor_per_cm3": {"300 K": 5e+18, "600 K": 1e+19, "900 K": 3e+19}, "seebeck_coefficient_at_that_power_factor_microvolt_per_K": {"300 K": -131, "600 K": -136, "900 K": -132}, "gap_of_these_bands_eV": 0.84}, "ground_state": {"method": "r²SCAN", "program": "dft", "energy_above_hull_meV_per_atom": 22, "magnetic_order": "none"}, "notes_on_the_results": {"notes": ["The undoped crystal's own electrons and holes change the coefficient by 10 μV/K or more up to 10¹⁸ per cm³ at 900 K, and the second set's often at heavier doping and lower temperature too. Those values hang on the gap, and on giving electrons and holes the same relaxation time. r²SCAN usually makes a gap too narrow. HSE06 gives these bands a gap of 1.55 eV.", "The bands have a gap of 0.84 eV, against a gap of 0.87 eV without spin–orbit coupling.", "Within 0.3 eV of their bottom, the conduction bands have minima at Γ (one valley).", "The undoped values hang on the gap, and the coefficient above all on the assumption that electrons and holes have the same relaxation time. At 600 K they hold only for a perfect crystal, since a real one's defects can outnumber so few carriers. At 600 K the coefficient can be tens of μV/K off, since the sums count no state over 18 kT from the Fermi level. At 300 K the gap is too wide for the sums to give them.", "A null Seebeck coefficient at one doping is where the Fermi level would lie over 0.5 eV beyond the gap, which wasn't calculated."]}, "run_times": {"this_property": ["r²SCAN+SOC single point with band energies, 4 runs (8 atoms, 5×5×5 k-mesh): from 12 s (bands at 27 k-points) to 37 s (bands at 137 k-points) on 16 vCPUs (AMD EPYC), summing to 92 s.", "BoltzTraP2, band interpolation and Boltzmann transport (8 atoms, 12 bands, 277 irreducible k-points): 9 s on 4 vCPUs (AMD EPYC).", "BoltzTraP2, band interpolation and search for valleys (8 atoms, 12 bands, 277 irreducible k-points): 9 s on 4 vCPUs (AMD EPYC).", "Together these used 26 vCPU-minutes."]}}